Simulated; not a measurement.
{"formula": "Bi", "space_group": "R-3m", "property": "sound speeds, the Debye temperature, and rough estimates of the thermal conductivity", "method": {"name": "Christoffel's equation for sound, starting from the crystal as relaxed in revPBE", "program": "dft", "run_in": "revPBE", "by_quantity": ["Debye temperature, longitudinal speed of sound, transverse speed of sound: revPBE, from the elastic constants"], "in_general": "The elastic constants, from strained cells in the ground state's own method, give the speeds and the Debye temperature. Cahill's model gives the conductivity of a glass, and Slack's formula a rough one for the crystal, with no scattering calculated and the anharmonicity guessed from Poisson's ratio. In our test on 51 measured crystals, with r²SCAN's elastic constants, Slack's was typically off by a factor of 2.6, either way. The ground state's own program gives the stresses. Our own scripts fit the elastic constants to them, and apply the published formulas.", "caveats": ["revPBE has no long-range dispersion forces, so any speed that rests on contacts between neutral layers, chains or molecules is unsure."]}, "notes": ["revPBE has no long-range dispersion forces, so any speed that rests on contacts between neutral layers, chains or molecules is unsure."], "values": {"longitudinal_sound_speed_of_a_polycrystal_in_km/s": 2.01, "shear_sound_speed_of_a_polycrystal_in_km/s": 1.06, "Debye_mean_of_the_sound_speeds_in_km/s": 1.1, "highest_sound_speed_in_any_direction_in_km/s": 2.6, "lowest_sound_speed_in_any_direction_in_km/s": 0.76, "acoustic_impedance_of_a_polycrystal_in_MRayl": 18.1, "Debye_temperature_from_the_elastic_constants_in_K": 97, "least_lattice_thermal_conductivity_at_300_K_by_Cahill's_model_in_W/(m_K)": 0.2, "lattice_thermal_conductivity_at_300_K_by_Slack's_formula_in_W/(m_K)": null}, "structure": {"cell": {"a": 4.595, "c": 12.598}, "sites": [["Bi", "6c", 0, 0, 0.2314]], "relaxed_in": "revPBE", "starting_structure": "a measured one from the Crystallography Open Database"}, "notes_on_the_results": {"notes": ["Sound, from the elastic constants by the DFT code's revPBE: in a polycrystal 2.01 km/s lengthwise and 1.06 in shear, from a bulk modulus of 22.8 GPa, a shear modulus of 10.1 GPa and a density of 9.04 g/cm³. Its acoustic impedance is 18.1 MRayl.", "The three waves' speeds in km/s are 2.57, 1.52 and 0.76 along a; 1.46, 0.86 and 0.86 along c. Over all directions they range from 0.76 to 2.60.", "Debye temperature: 97 K, from a mean speed of 1.10 km/s, which is over the single crystal's directions and weights the slowest waves most.", "Cahill's model gives 0.20 W/(m K) at 300 K for the conductivity that its lattice would have as a glass, which is roughly the least that it could have.", "In revPBE it is a metal, whose electrons carry and scatter heat, so Slack's estimate is left out."]}, "run_times": {"this_calculation": ["revPBE relaxation in a fixed cell for the elastic constants, 4 runs (2 atoms, 18×18×18 k-mesh, 4 steps): 21 to 46 s each on 16 vCPUs, summing to 2.1 min."]}}